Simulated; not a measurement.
{"formula": "RbNaOsF6", "space_group": "P312", "property": "Mössbauer parameters", "of": {"nucleus": "189Os"}, "method": {"name": "r²SCAN", "program": "dft", "known_error": "These runs use the DFT code's usual PAW data, as the ground state did."}, "notes": ["The parameters are for atoms at rest. Velocities are for the γ ray of 36.2 keV. The coupling is eQVzz, for the ground level's tabulated quadrupole moment Q of +860 mb (Stone, IAEA, INDC(NDS)-0833, 2021).", "The hyperfine field rests on the calculated magnetic order, leaves out its orbital and dipolar parts, which can be as large, and isn't given as a value. It has hardly been tested at this nucleus, and may be several times off.", "The isomer shift is against a source of ¹⁸⁹Ir, from the density at the nucleus by a straight line that is fitted to the measured shifts of 5 sites. So few sites, none of them in an alloy, make the known error itself unsure, and three of them are complex ions, which we calculated in salts of our own choice. We haven't compared this nucleus's calculated couplings with measured ones.", "Spin–orbit coupling is left out, which can move the gradients at and beside Os. In our tests it moved some heavy elements' by next to nothing, and Bi's in Bi₂Se₃ by over half.", "The gradients are those of the magnetic state, whose order, uneven filling of the orbitals or slight distortion can give a site a gradient or an asymmetry that the structure's symmetry forbids.", "The gradient at Os depends on how its open d shell is filled, which spin–orbit coupling, left out here, can change. In our tests on four salts of Fe with nearly degenerate d orbitals, the splittings were mostly 1.6 to 3 times too large.", "The remaining notes are on the crystal's structure and ground state.", "The magnetic orders were compared without spin–orbit coupling, which is strong on Os, and can change which is lowest.", "r²SCAN can choose the wrong magnetic order, or give one to a crystal that really has none."], "caution": "The crystal's structure or ground state is in some doubt; see the notes after the results.", "structure": {"cell": {"a": 5.748, "c": 5.827}, "sites": [["Rb", "1a", 0, 0, 0], ["Na", "1d", "1/3", "2/3", 0.5], ["Os", "1f", "2/3", "1/3", 0.5], ["F", "6l", 0.3893, 0.0439, 0.6849]], "relaxed_in": "r²SCAN", "starting_structure": "a calculated one from the Alexandria database"}, "values": {"sites": {"Os": {"isomer_shift_mm_per_s": 1.55, "quadrupole_coupling_mm_per_s": 28.74, "Vzz_1e21_V_per_m2": 40.3, "asymmetry": 0.41, "Vzz_axis": "at 18° to its shortest bond (to F)", "contact_hyperfine_field_T": null}}}, "ground_state": {"method": "r²SCAN", "program": "dft", "energy_above_hull_meV_per_atom": 50, "magnetic_order": "ferromagnetic", "kind_of_order_is_decided_in_this_method": false}, "notes_on_the_results": {"notes": ["At Os the calculation gives a contact hyperfine field of −99.6 T, counted as positive along the crystal's net spin moment.", "By Löwdin's projections in the DFT code, Os's d orbitals hold 5.70 electrons, and dxy + dx²−y² − (dxz + dyz)/2 − dz² is +0.72, with z along the axis of Vzz. These counts move charge from anions to cations, so they compare only between sites with like neighbours, and to about 0.03 electron. A positive imbalance makes Vzz more positive, but uneven p orbitals, which aren't counted, often outweigh it.", "The remaining notes are on the crystal's structure and ground state.", "The magnetic order is undecided, since the lowest states are too close to rank with confidence.", "A distortion to a lower symmetry strains the crystal by up to 1.4% and shifts atoms by up to 0.06 Å, which is averaged out in the structure that is given.", "Without a U, the gap in r²SCAN of a compound with moments on an open d shell can be several times too narrow.", "By the formula's charges, its Os has four 5d electrons, and in an octahedron spin–orbit coupling usually leaves such an ion with no moment (J = 0). So the real crystal may well have no moments on Os, and no order of them. In our tests K₂OsBr₆ and Ba₂YIrO₆ kept their moments even with the coupling, though both are really non-magnetic (Warzanowski et al., doi:10.1103/PhysRevB.108.125120, 2023; and Hammerath et al., arXiv:1707.06027, 2017)."]}, "run_times": {"this_property": ["r²SCAN single point with electric field gradients (9 atoms, 240 k-points, spin-polarised): 94 s on 4 vCPUs (Intel Xeon).", "r²SCAN single point (9 atoms, 240 k-points, spin-polarised): 39 s on 16 vCPUs (Intel Xeon).", "Together these used 17 vCPU-minutes."]}}